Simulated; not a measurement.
{"formula": "Ba5OSe4", "space_group": "I4", "property": "dielectric response", "method": {"name": "r²SCAN perturbation theory for the field, and r²SCAN+rVV10 finite displacements for the vibrations, at 0 K", "program": "dft", "known_error": "In our tests against measurements, in r²SCAN, electronic permittivities of main-group and closed-shell compounds were typically 4% too high (65 crystals), and static ones from 20 to 40 were 16% off (20, mostly measured at room temperature)."}, "notes": ["The indices and the reflectance, at normal incidence, hold well below the gap and above the vibrations, and the polarisability is by Clausius and Mossotti's relation. A single permittivity is a mean over directions, and the single index and the reflectance follow from the mean electronic permittivity. The principal indices are listed lowest first, and the birefringence is their spread.", "Tensors have x along a and y in the plane of a and b, and a Born tensor is that of the atom at its site's listed position, with a row for each direction of the field. An element's sites are numbered in the structure's order.", "The listed frequencies are harmonic, at Γ and transverse, with each degenerate set given once. Stability away from Γ wasn't calculated.", "The static permittivity is for a cell that keeps its shape, so it leaves out any part from a piezoelectric strain.", "The remaining notes are on the crystal's structure and ground state.", "The gap in r²SCAN+rVV10 is typically 20 to 30% too narrow, by our tests."], "values": {"static_permittivity": 30.5, "electronic_permittivity": 4.71, "ionic_permittivity": 25.7, "refractive_index": 2.17, "principal_refractive_indices": [2.168, 2.168, 2.173], "birefringence": 0.005, "reflectance_below_the_gap": 0.136, "electronic_polarisability_Å3_per_formula_unit": 43.9, "static_permittivity_tensor": [[39.8, 0, 0], [0, 39.8, 0], [0, 0, 11.7]], "electronic_permittivity_tensor": [[4.7, 0, 0], [0, 4.7, 0], [0, 0, 4.72]], "born_charges_e": [{"site": "Ba1", "mean": 2.45, "tensor": [[2.53, 0.04, 0], [-0.04, 2.53, 0], [0, 0, 2.3]]}, {"site": "Ba2", "mean": 2.57, "tensor": [[2.61, -0.09, 0.04], [-0.07, 2.5, 0.1], [0.04, 0.11, 2.6]]}, {"site": "O", "mean": -2.72, "tensor": [[-2.73, 0, 0], [0, -2.73, 0], [0, 0, -2.68]]}, {"site": "Se", "mean": -2.5, "tensor": [[-2.49, -0.08, 0.03], [-0.07, -2.51, 0.07], [0.02, 0.06, -2.5]]}], "infrared_active_frequencies_cm-1": [42, 67, 79, 82, 93, 97, 107, 114, 119, 123, 144, 146, 172, 267], "permittivity_that_each_adds": [19.9, 0.03, 0.04, 0.19, 0.61, 0.28, 0.01, 0.83, 1.41, 0.12, 1.02, 0.04, 0.91, 0.34], "other_optical_frequencies_cm-1": [41, 63, 101, 118, 123, 142], "highest_polar_longitudinal_frequency_cm-1": 301}, "structure": {"cell": {"a": 10.071, "c": 6.557}, "sites": [["Ba", "2a", 0, 0, 0], ["Ba", "8c", 0.0894, 0.2741, 0.4414], ["O", "2a", 0, 0, 0.3828], ["Se", "8c", 0.093, 0.3008, 0.9374]], "relaxed_in": "r²SCAN+rVV10", "starting_structure": "a calculated one from the Alexandria database"}, "ground_state": {"method": "r²SCAN+rVV10", "program": "dft", "energy_above_hull_meV_per_atom": 85, "magnetic_order": "none"}, "notes_on_the_results": {"notes": ["Of the 25.7 that the ions add to the mean permittivity, 19.9 comes from the vibration at 42 cm⁻¹ (kinetic energy 71% Ba, 18% O and 11% Se). The polar vibrations' mean frequency, weighted by what each adds and taken over inverse squares, is 47 cm⁻¹.", "The lowest optical vibration's kinetic energy is 98% Ba, and the highest one's 95% O."]}, "run_times": {"this_property": ["r²SCAN+rVV10 finite-difference Γ-point phonons with their ground state (10 atoms, 45 k-points): 1.8 min on 16 vCPUs (Intel Xeon).", "r²SCAN DFPT permittivity and Born charges with their ground state (10 atoms, 45 k-points, further k-points of its own for the field's response): 29 s on 16 vCPUs (AMD EPYC).", "Together these used 36 vCPU-minutes."]}}